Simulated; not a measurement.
{"formula": "Ba2MnTaO6", "space_group": "I4/mmm", "property": "surface energy and band edges", "of": {"face": "(1 0 1)", "termination": "half a plane of Mn, with BaO2 at 1.16 Å beneath it as cut"}, "method": {"name": "r²SCAN+U (U = 1.7 eV on Mn) on a slab", "program": "dft", "known_error": "Magnets with a gap are untested, and on ten faces of other crystals ionisation energies were on average 0.8 eV too low in r²SCAN and 0.4 eV off in HSE06, and up to 1.7 and 1.1 too low. No slab in those tests had a U."}, "notes": ["The slab was started in the crystal's magnetic order, and no other was tried at the face.", "The band edges are the crystal's own, and leave out the face's states in the gap.", "The moments are sizes, for each element's outermost atoms, however deep those lie. Each is within a sphere whose radius is about 0.4 of its atom's shortest bond, so a change in that bond at the face changes the value by that alone.", "The cut leaves half of one plane on each side, and a face that ends in a whole plane can have very different values.", "The cut breaks 20.9 Ba–O (2.80 to 2.92 Å) and 10.4 Mn–O (1.95 to 2.34 Å) bonds per nm², for the two new faces together.", "The slab is bare and stoichiometric. A learned potential (PET-OMat) chose its cut and starting positions, from which r²SCAN+U relaxed it, with its middle held. A reconstruction may have been missed.", "The values leave out spin–orbit coupling.", "The remaining notes are on the crystal's structure and ground state.", "In our tests on oxides, the gap in r²SCAN with a U missed measured ones by 0.5 eV on average, and was about as often too wide as too narrow.", "r²SCAN+U can choose the wrong magnetic order, or give one to a crystal that really has none."], "caution": "Some of these results are doubtful; see the notes after them.", "structure": {"cell": {"a": 5.592, "c": 8.615}, "sites": [["Ba", "4d", 0, 0.5, 0.25], ["Mn", "2a", 0, 0, 0], ["Ta", "2b", 0, 0, 0.5], ["O", "4e", 0, 0, 0.2712], ["O", "8h", 0.2462, 0.2462, 0]], "relaxed_in": "r²SCAN+U (U = 1.7 eV on Mn)", "starting_structure": "a calculated one from the Materials Project", "slab": {"atoms": 100, "thickness_A": 23.5, "surface_cell": {"a": 5.85, "b": 9.84, "gamma": 92.9}}}, "values": {"surface_energy_J_per_m2": 1.38, "ionisation_energy_eV": 3.83, "electron_affinity_eV": 2.8, "gap_at_face_eV": 0.77, "empty_surface_states_below_conduction_bottom_eV": 0.27, "tensile_surface_stress_averaged_over_directions_N_per_m": -1.5, "outer_atoms_move_out_from_slab_middle_A": {"Mn": -0.59}, "moment_within_spheres_of_topmost_atoms_μB": {"Mn": 2.96}, "their_moment_within_spheres_in_the_crystal_μB": {"Mn": 3.34}}, "ground_state": {"method": "r²SCAN+U", "program": "dft", "energy_above_hull_meV_per_atom": 2, "magnetic_order": "antiferromagnetic"}, "notes_on_the_results": {"notes": ["Relaxing forms new Mn–O bonds of 1.79 Å in place of severed ones.", "A calculation of the band edges in HSE06 failed.", "In the slab's middle, the orbitals that have a U started from the crystal's own filling. Near its faces they went on from a thinner slab's, which had started from that too. The free atoms were slightly shaken. Some or all of the outer Mn ions ended in another filling than the crystal's. The outer ions' other fillings weren't searched, and one may lie lower.", "The remaining notes are on the crystal's structure and ground state.", "In rougher runs, whose k-points may differ, another magnetic order lies only 1.7 meV per Mn above the one that is given, and has a gap in r²SCAN+U that is about 0.8 eV wider."]}, "run_times": {"this_property": ["The learned potential PET-OMat, first guess at the structure, which DFT may not use (20 atoms): 18 s on 4 vCPUs (Intel Xeon).", "The learned potential PET-OMat, screening and relaxations of candidate slabs, 5 runs: from 48 s (at most 96 atoms, 1 face) to 5.9 min (at most 200 atoms, 4 faces) on 16 vCPUs, summing to 13 min.", "r²SCAN+U single point, 17 runs (spin-polarised): from 12 s (20 atoms, 5×5×5 k-mesh) to 6.7 min (60 atoms, 25 k-points, cell with vacuum) on 16 vCPUs, summing to 32 min.", "r²SCAN+U single point, 3 runs (20 atoms, spin-polarised): from 28 s (54 k-points) to 39 s (72 k-points) on 4 vCPUs (Intel Xeon), summing to 1.7 min.", "r²SCAN+U relaxation in a fixed cell, 14 runs (spin-polarised): from 36 s (20 atoms, 4×4×4 k-mesh, 5 steps) to 7.1 min (100 atoms, 12 k-points, cell with vacuum, 8 steps) on 16 vCPUs, summing to 33 min.", "r²SCAN+U single point with band energies, 4 runs (spin-polarised, cell with vacuum): from 4.4 min (60 atoms, 25 k-points, bands at 38 k-points) to 7.8 min (100 atoms, 16 k-points, bands at 20 k-points) on 16 vCPUs, summing to 25 min.", "r²SCAN+U single point with band energies (20 atoms, 32 k-points, bands at 1 k-point, spin-polarised): 17 s on 4 vCPUs (AMD EPYC).", "HSE06 single point (20 atoms, 32 k-points, spin-polarised): 24 s on 16 vCPUs (AMD EPYC).", "HSE06 single point (60 atoms, 9 k-points, spin-polarised, cell with vacuum): 2.0 h on 32 vCPUs (AMD EPYC).", "HSE06 single point (40 atoms, 9 k-points, spin-polarised, cell with vacuum): 59 min on 16 vCPUs (AMD EPYC).", "HSE06 single point, unfinished, 2 runs (60 atoms, spin-polarised, cell with vacuum): 5.0 h (6 k-points) and 20 h (4 k-points) on 16 vCPUs (AMD EPYC).", "Together these used 506 vCPU-hours.", "These runs were for 4 cuts of its faces together."]}}